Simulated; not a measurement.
{"fragment": "SiH3CH3", "formula": "SiCH6", "face": "ScSi(010)", "about": "Part of a network of reactions for the thermal atomic layer deposition of ScSi on itself. The slab was cut from the crystal at rev-vdW-DF2's lattice (a = 3.975, b = 9.870, c = 3.658 Å), and is 7.6 Å thick, with its lowest 50% of atoms held and Sc and Si outermost. In rev-vdW-DF2 it had the lowest surface energy of 26 endings of 9 low-index faces that aren't polar, each in its smallest cell, at chemical potentials midway between those of the film's equilibria with its two neighbouring solids. In rev-vdW-DF2's tests of this slab with Cl, CO and an adatom, a finer k-mesh than the energies' moved an energy of adsorption by up to 0.01 eV (0.6%), a wider cell (where the site was the same) by 0.007 eV (0.3%), and more held layers by 0.02 eV (1.1%), where the percentages are of those energies' mean size. Its low work function can bring the program's warning of density in the vacuum, but 7.5 Å more vacuum moved the energies of HN(CH₃)₂, CH₃ and Br by at most 0.001 eV (0.1% of their binding).", "method": "Plane-wave PAW DFT. rev-vdW-DF2 made the structures and vibrations, from starts that learned potentials proposed, and r²SCAN+rVV10, optB88-vdW and RPBE are single points on those structures. optB88-vdW is close kin to rev-vdW-DF2, so their agreement shows little, and RPBE has no dispersion, so it binds large fragments too weakly. A star marks what is adsorbed. Each fragment is alone in its cell on a clean face, where a film that grows is crowded and rough. Energies are electronic, with no zero-point energy unless they say so. The slab is Sc32Si32, with its lowest 32 atoms held, in a cell of 1.16 nm² by 25 Å, with a dipole correction. Its k-mesh is 2×2 shifted for structures and 3×3 for energies, which are extrapolated from a Gaussian smearing of 0.2 eV. Each energy had a search for lower electronic states. rev-vdW-DF2's also tested for a magnet, and the other methods have spin only where it found one. Free molecules and solids were relaxed in rev-vdW-DF2 too, in cells and meshes of their own, and each method has one cutoff for them and the slab. Atoms count as bonded within 1.22 times the sum of their covalent radii plus 0.1 Å, and hollows of different stacking aren't told apart. Wavenumbers are with the slab held still, so by the reduced mass the stretch of a bond to one of its atoms is too low, by up to about half where that atom is much the lighter.", "search": "The learned potential PET-MAD relaxed 40 starts, which were made by bringing the free molecule down onto the face, and as that could put its centre on the slab, 24 more that were docked. It then tried 16 changes to the lowest. Another learned potential relaxed 96 more starts. DFT relaxed 5 of the proposed structures.", "known_errors": ["Against 9 binding energies of H, O and small molecules on Ru, Rh and Ir, derived from measurements, the mean absolute error was 0.33 eV (29% of the mean size) in rev-vdW-DF2, 0.49 (43%) in r²SCAN+rVV10, 0.33 (29%) in optB88-vdW and 0.29 (25%) in RPBE. In rev-vdW-DF2, all of them were too strong. RPBE's error is mostly that of NH₃ and two alkanes, which it binds too weakly or not at all. In rev-vdW-DF2, 7 differences between them of over 0.2 eV (0.61 on average) were 25% off, and 100% had the right sign. So rev-vdW-DF2 missed our pass mark (0.2 eV and 25%, with differences under 50% off and 85% right in sign). Trends between faces are barely tested. No measured case had a halogen, a precursor or a large ligand, or was on Mo or a compound.", "A random 75 early fragments were searched again, about three times as hard and from another seed. In rev-vdW-DF2 that found a state over 0.1 eV lower (3% of a mean formation energy) in 6 of them, by at most 0.8 eV. The larger ones among them had had about 50 to 65 starts on PET-MAD, where later ones have 112."], "adsorption_energy_eV": {"reaction": "SiH3CH3(g) → SiH3CH3*", "rev-vdW-DF2": -1.1, "r²SCAN+rVV10": -1.18, "optB88-vdW": -1.13, "RPBE": -0.48, "range": "0.70 eV, 72% of their mean size (0.08 eV without RPBE)", "signs": "agree"}, "formation_energy_eV": {"reaction": "CH4(g) + SiH4(g) → SiH3CH3* + H2(g)", "rev-vdW-DF2": -0.85, "r²SCAN+rVV10": -0.92, "optB88-vdW": -0.89, "RPBE": -0.15, "range": "0.77 eV, 110% of their mean size (0.07 eV without RPBE)", "signs": "agree"}, "desorption": {"about": "Whole, by detailed balance with an ideal gas, assuming that every collision sticks with no barrier, on 15 sites a nm². It may react sooner. The adsorbate's atoms vibrate harmonically on a rigid slab, with imaginary modes and those under 50 cm⁻¹ raised to that, which understates the entropy of what is loosely bound.", "°C": [200, 300, 400], "rev-vdW-DF2_zero_point_change_on_adsorbing_eV": -0.02, "free_energy_of_adsorption_at_10_Pa_eV": {"rev-vdW-DF2": [0.03, 0.27, 0.5], "r²SCAN+rVV10": [-0.05, 0.19, 0.42], "optB88-vdW": [0.0, 0.23, 0.46], "RPBE": [0.65, 0.89, 1.12]}, "log10_rate_constant_per_s": {"rev-vdW-DF2": [4.4, 6.4, 7.7], "r²SCAN+rVV10": [3.6, 5.7, 7.2], "optB88-vdW": [4.0, 6.1, 7.5], "RPBE": [11.0, 11.8, 12.4], "range": [7.4, 6.1, 5.2], "range_without_RPBE": [0.8, 0.7, 0.5]}}, "in_rev-vdW-DF2": {"bonded": "Si to 2 Sc; H to 1 Sc (×2)", "bonds_to_the_slab_Å": {"Si5–Sc(s)": [2.86, 2.86], "H7–Sc(s)": [1.95], "H8–Sc(s)": [1.95]}, "own_bonds_Å": {"C1–H2": 1.1, "C1–H3": 1.1, "C1–H4": 1.1, "C1–Si5": 1.9, "Si5–H6": 1.51, "Si5–H7": 1.66, "Si5–H8": 1.66}, "bader_charge_e": -0.81, "bader_charges_e": {"C1": -0.67, "H2": 0.0, "H3": -0.03, "H4": 0.0, "Si5": 1.91, "H6": -0.67, "H7": -0.67, "H8": -0.67}, "work_function_eV": {"clean": 2.93, "with_it": 3.5}, "d_band_centre_of_the_bonded_atoms_when_clean_eV": 1.38, "largest_move_of_a_slab_atom_Å": 0.1, "wavenumbers_cm-1": "41 51 116 138 158 213 364 557 645 709 754 829 863 1105 1150 1211 1395 1400 1417 1488 2060 2917 2989 3018", "poses_and_their_eV_above_it_on_the_structures_mesh": [["Si to 2 Sc; H to 1 Sc (×2)", 0.0], ["Si to 2 Sc; H to 1 Sc (×2)", 0.02], ["Si to 4 Sc and 1 Si; H to 2 Sc (×2)", 0.25]], "structure_Å": "C1 0.00 0.00 3.39; H2 -0.65 0.62 4.02; H3 -0.64 -0.71 2.83; H4 0.67 -0.58 4.04; Si5 1.00 1.08 2.19; H6 1.86 2.00 3.02; H7 2.22 -0.04 2.00; H8 -0.20 2.22 2.00; Sc(s) 2.42 -0.22 0.07; Sc(s) -0.41 2.39 0.07"}, "run_times": ["a search for a fragment's poses with the learned potential PET-MAD (72 atoms): 148 s on 16 vCPUs (AMD EPYC).", "relaxations with a learned potential, and not DFT (72 atoms): 18 s on one shared H100.", "rev-vdW-DF2 relaxation of a slab, 6 runs (64 to 72 atoms): 66 to 296 s each on 16 vCPUs (Intel Xeon).", "rev-vdW-DF2 single point on a slab, with a search for lower electronic states, 3 runs (64 to 72 atoms): 26 to 242 s each on 16 vCPUs (AMD EPYC, Intel Xeon).", "r²SCAN+rVV10 single point on a slab, with a search for lower electronic states, 2 runs (64 to 72 atoms): 99 to 100 s each on 16 vCPUs (AMD EPYC).", "optB88-vdW single point on a slab, with a search for lower electronic states, 2 runs (64 to 72 atoms): 34 to 98 s each on 16 vCPUs (AMD EPYC, Intel Xeon).", "RPBE single point on a slab, with a search for lower electronic states, 2 runs (64 to 72 atoms): 48 to 103 s each on 16 vCPUs (AMD EPYC, Intel Xeon).", "rev-vdW-DF2 force constants of an adsorbate by finite differences in the DFT code, 2 runs (72 atoms): 376 to 431 s each on 16 vCPUs (AMD EPYC, Intel Xeon)."]}